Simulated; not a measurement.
{"formula": "TiPd3", "space_group": "P6_3/mmc", "property": "relaxed structure and ground state", "method": {"name": "r²SCANh", "program": "dft", "in_general": "The crystal is relaxed with density functional theory in a plane-wave PAW code, using r²SCANh, a hybrid of r²SCAN with a tenth of exact exchange, with spin. DFT starts from a learned potential's guess (PET-MAD or PET-OMat) where that lies near the starting structure, and from the starting structure too where the guess goes far. A few collinear magnetic orders are tried wherever a moment survives, and the relaxation keeps the starting symmetry unless such an order lowers it. All this is at 0 K, for perfectly ordered crystals, without zero-point energy, spin–orbit coupling, a Hubbard U or long-range dispersion forces. Here r²SCAN relaxes each crystal first and searches its magnetic orders. r²SCANh then relaxes it again on a coarser k-mesh, and its energy is corrected to the usual mesh by the change that r²SCAN shows between the two. That leaves an error of about 2 meV per atom in an insulator, and up to 20 in a metal. Where both functionals give a crystal no moments and a gap of over 0.15 eV, and r²SCAN shows that the coarser mesh displaces its structure, that is corrected in the same way."}, "notes": ["r²SCANh began from r²SCAN's result, and ran on a coarser k-mesh. Its energy is corrected to the usual mesh by the change that r²SCAN shows between the two, which in a metal leaves it uncertain by 5 to 20 meV per atom."], "values": {"volume_Å3_per_atom": 14.64, "density_g_per_cm3": 10.41, "band_gap_eV": 0.0, "magnetic_order": "none"}, "structure": {"cell": {"a": 5.493, "c": 8.962}, "sites": [["Ti", "2a", 0, 0, 0], ["Ti", "2c", "1/3", "2/3", 0.25], ["Pd", "6g", 0.5, 0, 0], ["Pd", "6h", 0.8337, 0.6674, 0.25]], "relaxed_in": "r²SCANh", "starting_structure": "a calculated one from the Materials Project", "before_relaxation": {"space_group": "P6_3/mmc", "cell": {"a": 5.514, "c": 8.99}, "sites": [["Ti", "2a", 0, 0, 0], ["Ti", "2c", "1/3", "2/3", 0.25], ["Pd", "6g", 0.5, 0, 0], ["Pd", "6h", 0.8335, 0.667, 0.25]]}}, "notes_on_the_results": {"notes": ["Relaxed TiPd₃: space group P6_3/mmc, 16 atoms in the primitive cell, 14.64 Å³ per atom, 10.41 g/cm³", "Neighbours: Ti1 has 12 Pd (6 at 2.74 and 6 at 2.75 Å) [cuboctahedron]. Ti2 has 12 Pd (6 at 2.74 and 6 at 2.75 Å) [anticuboctahedron]. Pd1 has 4 Ti (2 at 2.74 and 2 at 2.75 Å) and 8 Pd at 2.75 Å [cuboctahedron]. Pd2 has 8 Pd (2 at 2.74 and 6 at 2.75 Å) and 4 Ti (2 at 2.74 and 2 at 2.75 Å) [anticuboctahedron]. The shortest Ti–Ti distance is 3.88 Å.", "Formation energy: −0.705 eV per atom, from hcp Ti (space group P6_3/mmc) and fcc Pd (space group Fm-3m, ferromagnetic in the lowest state that our search found in r²SCANh, unlike the real metal).", "Magnetism: no moments. No lower state with moments came from a search in r²SCAN, or from a start with high spins in r²SCANh.", "r²SCAN had relaxed the crystal to 14.76 Å³ per atom.", "Band gap (r²SCANh): none, so it is a metal."]}, "run_times": {"this_calculation": ["r²SCAN single point, 7 runs (16 atoms): from 6 s (75 k-points) to 30 s (486 k-points) on 4 vCPUs (AMD EPYC), summing to 2.3 min.", "r²SCAN relaxation (16 atoms, 245 k-points, 5 steps): 10 s on 16 vCPUs (AMD EPYC).", "r²SCANh single point (16 atoms, 75 k-points): 1.7 min on 16 vCPUs (Intel Xeon).", "r²SCANh single point, 2 runs (16 atoms, 75 k-points, spin-polarised): 2.8 to 3.4 min each on 32 vCPUs (AMD EPYC).", "r²SCANh relaxation (16 atoms, 75 k-points, 6 steps): 8.2 min on 16 vCPUs (Intel Xeon).", "Together these used 6.1 vCPU-hours."]}}